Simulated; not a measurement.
{"formula": "Ba3SrSi8O8N8", "space_group": "P1", "property": "Seebeck coefficient against doping and temperature", "of": {"carriers": "electrons"}, "method": {"name": "Boltzmann equation at a constant relaxation time, on r²SCAN's bands with spin–orbit coupling", "program": "The DFT code and BoltzTraP2 26.3.1", "known_error": "In our only tests with gaps over 1 eV in r²SCAN, on three oxides and TiCoSb, whose gaps reach 2.2 eV, it fell short of all 14 measured coefficients, typically by a third. Our checks add no k-points between the lines that a note describes, so a value can occasionally be off by several times what they show, above all where many bands cross near an edge, as in a supercell."}, "notes": ["Each mass is that of one parabolic band with as many electrons and the same conductivity or Seebeck coefficient.", "While one sign of carrier conducts, the coefficient depends on how the relaxation time changes with energy, and not on its length. The second set of values has scattering in proportion to the density of states, which in doped crystals missed measurements by more, nearly always falling short, and sometimes had the wrong sign.", "The highest power factor is sought among the dopings of 10¹⁷ to 10²¹ per cm³ that give the coefficient the carriers' own sign, and leave the Fermi level within 0.5 eV of the gap.", "Doping only moves the Fermi level in the static crystal's bands, which is crude at 10²¹ per cm³. Phonon drag and polarons are left out, and whether the crystal can be so doped or so heated isn't calculated.", "The remaining notes are on the crystal's structure and ground state.", "The gap in r²SCAN is typically 20 to 30% too narrow, by our tests."], "caution": "Some of these results are doubtful; see the notes after them.", "values": {"net_doping_per_cm3": [1e+18, 1e+19, 1e+20, 1e+21], "seebeck_coefficient_microvolt_per_K": {"300 K": [-522, -324, -129, -15], "600 K": [-582, -384, -186, -35], "900 K": [-618, -420, -222, -60]}, "seebeck_coefficient_with_scattering_by_density_of_states_microvolt_per_K": {"300 K": [-518, -319, -124, 3], "600 K": [-573, -374, -176, 2], "900 K": [-602, -403, -204, -10]}, "seebeck_coefficient_by_axis_microvolt_per_K": {"best conducting": {"300 K": [-523, -324, -130, -15], "600 K": [-583, -385, -188, -33], "900 K": [-619, -420, -223, -55]}, "second": {"300 K": [-521, -323, -128, -15], "600 K": [-580, -382, -184, -38], "900 K": [-617, -418, -221, -68]}, "third": {"300 K": [-436, -237, -46, -156], "600 K": [-504, -307, -120, -483], "900 K": [-781, -590, -466, -410]}}, "conductivity_over_relaxation_time_1e18_per_ohm_m_s": {"300 K": [0.024, 0.24, 2.4, 17], "600 K": [0.023, 0.23, 2.3, 17], "900 K": [0.022, 0.22, 2.1, 16]}, "conductivity_over_relaxation_time_by_axis_1e18_per_ohm_m_s": {"best conducting": {"300 K": [0.045, 0.45, 4.5, 33], "600 K": [0.044, 0.44, 4.3, 32], "900 K": [0.041, 0.41, 4.1, 30]}, "second": {"300 K": [0.027, 0.27, 2.6, 18], "600 K": [0.026, 0.26, 2.5, 18], "900 K": [0.024, 0.24, 2.3, 17]}, "third": {"300 K": [5e-05, 0.00046, 0.0024, 0.0019], "600 K": [2.4e-05, 0.00023, 0.0016, 0.027], "900 K": [2.3e-05, 0.00023, 0.0022, 0.11]}}, "fermi_level_above_the_conduction_band_bottom_eV": {"300 K": [-0.1, -0.04, 0.04, 0.37], "600 K": [-0.25, -0.13, 0.01, 0.35], "900 K": [-0.41, -0.22, -0.03, 0.33]}, "conductivity_mass_in_electron_masses": {"300 K": [1.2, 1.2, 1.2, 1.7], "600 K": [1.2, 1.2, 1.2, 1.7], "900 K": [1.3, 1.3, 1.3, 1.8]}, "seebeck_mass_in_electron_masses": {"300 K": [1.2, 1.2, 1.1, 0.49], "600 K": [0.99, 0.99, 0.92, 0.59], "900 K": [0.88, 0.87, 0.83, 0.68]}, "highest_power_factor_over_relaxation_time_1e10_W_per_m_K2_s": {"300 K": 4.2, "600 K": 7.9, "900 K": 11}, "doping_at_that_power_factor_per_cm3": {"300 K": 6e+19, "600 K": 1e+20, "900 K": 2e+20}, "seebeck_coefficient_at_that_power_factor_microvolt_per_K": {"300 K": -170, "600 K": -170, "900 K": -174}, "gap_of_these_bands_eV": 4.4}, "structure": {"cell": {"a": 4.805, "b": 5.502, "c": 14.326, "alpha": 88.92, "beta": 89.24, "gamma": 90.03}, "sites": [["Ba", "1a", 0, 0, 0], ["Ba", "1a", 0.0043, 0.5052, 0.4449], ["Ba", "1a", 0.5022, 0.9864, 0.4973], ["Sr", "1a", 0.4815, 0.4734, 0.9388], ["Si", "1a", 0.4417, 0.9837, 0.7758], ["Si", "1a", 0.4461, 0.4908, 0.672], ["Si", "1a", 0.4679, 0.2013, 0.1717], ["Si", "1a", 0.4668, 0.6947, 0.2652], ["Si", "1a", 0.9642, 0.9992, 0.2714], ["Si", "1a", 0.9709, 0.5023, 0.1678], ["Si", "1a", 0.9436, 0.2961, 0.7708], ["Si", "1a", 0.9473, 0.7995, 0.6767], ["O", "1a", 0.0059, 0.0434, 0.3813], ["O", "1a", -0.0123, 0.3685, 0.878], ["O", "1a", 0, 0.8746, 0.5687], ["O", "1a", 0.0348, 0.5503, 0.0585], ["O", "1a", 0.508, 0.1465, 0.0623], ["O", "1a", 0.508, 0.6224, 0.3739], ["O", "1a", 0.4889, 0.913, 0.8842], ["O", "1a", 0.5048, 0.4409, 0.563], ["N", "1a", 0.1136, 0.7202, 0.2409], ["N", "1a", 0.0909, 0.0127, 0.7499], ["N", "1a", 0.1162, 0.2221, 0.1998], ["N", "1a", 0.0933, 0.5143, 0.6971], ["N", "1a", 0.5877, 0.2713, 0.7485], ["N", "1a", 0.5914, 0.7731, 0.7002], ["N", "1a", 0.6164, 0.9776, 0.242], ["N", "1a", 0.619, 0.4806, 0.1941]], "relaxed_in": "r²SCAN", "starting_structure": "a calculated one from the Materials Project"}, "ground_state": {"method": "r²SCAN", "program": "dft", "energy_above_hull_meV_per_atom": 3, "magnetic_order": "none"}, "notes_on_the_results": {"notes": ["The bands have a gap of 4.40 eV, against a gap of 4.40 eV without spin–orbit coupling.", "The sums count the calculated bands' states within 1.2 eV of the band edges, with BoltzTraP2's limit on the Fermi function's argument (fd._FD_XMAX) set to 60. For the second set, our script finds the mean squared velocity at each energy in bins of 0.005 meV, on up to eight randomly shifted k-meshes.", "BoltzTraP2 interpolated the bands from 946 k-points that symmetry leaves distinct, and misses further points near the edges by about 1 meV. The crystal's lattice planes lie up to 14.3 Å apart, so each k-point near a band edge was put on a line of 16 across the zone, at right angles to those planes. As a check, the sums were repeated with lines of half as many, and with a Fourier series that is smoother from one line to the next, each time with other random shifts. That changes the given tables of Seebeck coefficients and conductivities by 2% or less, with a coefficient's size taken as at least 86 μV/K and at most 500.", "The values without an axis are for grains of all orientations side by side. In so low a symmetry the axes are the conductivity's principal ones, which are found anew at each doping and temperature. It can conduct under 5% as well along the third as it does at best, so the coefficient there is of little use."]}, "run_times": {"this_property": ["r²SCAN+SOC single point with band energies, 3 runs (28 atoms, 24 k-points): from 1.9 min (bands at 51 k-points) to 4.4 min (bands at 106 k-points) on 16 vCPUs (Intel Xeon), summing to 8.4 min.", "r²SCAN+SOC single point with band energies, 3 runs (28 atoms, 24 k-points): from 7.4 min (bands at 237 k-points) to 11 min (bands at 236 k-points) on 16 vCPUs (Intel Xeon), summing to 28 min.", "BoltzTraP2, band interpolation and Boltzmann transport, 3 runs (28 atoms, 24 bands): from 27 s (474 irreducible k-points) to 69 s (946 irreducible k-points) on 4 vCPUs (AMD EPYC), summing to 2.7 min.", "Together these used 9.8 vCPU-hours."]}}